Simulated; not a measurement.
{"formula": "RbAuC2", "space_group": "P4/mmm", "property": "orbital make-up of the electronic states", "method": {"name": "r²SCAN, with Löwdin's projections of the states", "program": "our DFT code", "known_error": "In our tests on 61 crystals, our DFT code and VASP agreed within 0.05 eV on a centre and 1 point on a share nine times in ten, but another choice of orbitals often changes a share by 10 to 60% of itself, and typically moves a centre by 0.1 eV, or by 0.3 for an early metal's d and 0.7 for a metal's p."}, "notes": ["Our DFT code projects the states on free atoms' orbitals, made orthogonal by Löwdin's method, and our own script averages over energy, so counts and shares are approximate.", "A shell's centre is the mean energy of the middle 80% of its filled states, over all its element's atoms, and its marks are the means around their 10% and 90% points. Its count includes its share of the bonds, so a formally empty shell has one too.", "Energies are from the valence-band top, and states are counted down to −12 eV, or −17 for Rb 4p and C 2p. A shell may have gaps between its marks, so its centre is a mean and needn't be a level. Weight in a distant band can pull a mark far out, and the centre too.", "The shares of the highest filled and the lowest empty state are means over any states that are degenerate with them. Those within 0.3 eV can differ, since a flatter band nearby can outweigh that state.", "These states are calculated without spin–orbit coupling, which would split Au 5d and Rb 4p.", "The remaining notes are on the crystal's structure and ground state.", "In an intermetallic compound, boride, carbide or silicide of a transition metal, the gap in r²SCAN can be too wide as well as too narrow.", "With spin–orbit coupling a gap in r²SCAN is usually too narrow, so it needn't be nearer the real one than the gap without."], "caution": "Some of these results are doubtful; see the notes after them.", "structure": {"cell": {"a": 4.493, "c": 5.191}, "sites": [["Rb", "1a", 0, 0, 0], ["Au", "1d", 0.5, 0.5, 0.5], ["C", "2h", 0.5, 0.5, 0.1194]], "relaxed_in": "r²SCAN", "starting_structure": "a calculated one from the Materials Project"}, "values": {"filled_shells": {"Rb 4p": {"electrons_per_atom": 6.0, "centre_eV": -10.08, "lower_mark_eV": -10.2, "upper_mark_eV": -10.0}, "Au 5d": {"electrons_per_atom": 9.5, "centre_eV": -2.85, "lower_mark_eV": -5.1, "upper_mark_eV": -1.4}, "C 2p": {"electrons_per_atom": 3.3, "centre_eV": -2.94, "lower_mark_eV": -9.1, "upper_mark_eV": -0.5}}, "shares_within_0.3_eV_of_the_valence_band_top_percent": {"C 2p": 65, "Au 5d": 33, "the rest": 2}, "shares_within_0.3_eV_of_the_conduction_band_bottom_percent": {"C 2p": 50, "Au 5d": 1, "the rest": 49}, "shares_of_the_highest_filled_state_percent": {"C 2p": 67, "Au 5d": 32, "the rest": 1}, "shares_of_the_lowest_empty_state_percent": {"C 2p": 53, "the rest": 47}}, "ground_state": {"method": "r²SCAN", "program": "our DFT code", "energy_above_hull_meV_per_atom": 309, "magnetic_order": "none"}, "notes_on_the_results": {"notes": ["The highest energy at which Rb 4p holds most of the states is −9.89 eV, and the next band begins 1.45 eV above that.", "The rest of the states lies in shells that aren't named, such as most elements' outer s, or in no orbital, as between the atoms. At the conduction-band bottom it is so large that the named shells are a poor description. Most metals' empty p shells aren't projected on, so their neighbours' counts and shares take in part of that weight."]}, "run_times": {"this_property": ["Our DFT code, r²SCAN single point with density of states (4 atoms, 180 k-points, 1,859-point k-mesh for the density of states): 13 s on 4 vCPUs (AMD EPYC)."]}}